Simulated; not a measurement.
{"formula": "C6H11BrN2O", "space_group": "P-1", "property": "electric field gradients and quadrupole couplings", "method": {"name": "r²SCAN+rVV10", "program": "dft", "known_error": "In our tests on 74 crystals, 83 quadrupole couplings of various elements lay typically 10% from the measured ones, and within 25% four times in five, though small ones can be far off."}, "notes": ["The gradients are for atoms at rest. Vzz is the tensor's principal value of largest size. A coupling is the size of eQVzz/h, for the isotope's tabulated quadrupole moment Q (Stone, IAEA, INDC(NDS)-0833, 2021). A site's number counts its element's sites in the structure's order.", "Our tests had no ²H, and no ¹⁴N in a molecule. Where water or a CH₃, NH₃ or NH₄ group turns, a measured coupling is an average, and can be far smaller.", "The remaining notes are on the crystal's structure and ground state.", "In a crystal of molecules, the gap in r²SCAN+rVV10 was typically 35 to 45% narrower than by G₀W₀ in our tests."], "caution": "Some of these results are doubtful; see the notes after them.", "values": {"sites": {"C1": {"Vzz_1e21_V_per_m2": -3.31, "asymmetry": 0.41}, "C2": {"Vzz_1e21_V_per_m2": -2.67, "asymmetry": 0.71}, "C3": {"Vzz_1e21_V_per_m2": 2.29, "asymmetry": 0.15}, "C4": {"Vzz_1e21_V_per_m2": 2.03, "asymmetry": 0.7}, "C5": {"Vzz_1e21_V_per_m2": 3.91, "asymmetry": 0.06}, "C6": {"Vzz_1e21_V_per_m2": 1.02, "asymmetry": 0.45}, "H1": {"Vzz_1e21_V_per_m2": 3.07, "asymmetry": 0.17, "isotope": "2H", "quadrupole_coupling_size_MHz": 0.212, "highest_NQR_line_MHz": 0.168}, "H2": {"Vzz_1e21_V_per_m2": 3.23, "asymmetry": 0.19, "isotope": "2H", "quadrupole_coupling_size_MHz": 0.223, "highest_NQR_line_MHz": 0.178}, "H3": {"Vzz_1e21_V_per_m2": 2.83, "asymmetry": 0.07, "isotope": "2H", "quadrupole_coupling_size_MHz": 0.196, "highest_NQR_line_MHz": 0.15}, "H4": {"Vzz_1e21_V_per_m2": 2.65, "asymmetry": 0.04, "isotope": "2H", "quadrupole_coupling_size_MHz": 0.183, "highest_NQR_line_MHz": 0.139}, "H5": {"Vzz_1e21_V_per_m2": 3.01, "asymmetry": 0.18, "isotope": "2H", "quadrupole_coupling_size_MHz": 0.208, "highest_NQR_line_MHz": 0.165}, "H6": {"Vzz_1e21_V_per_m2": 3.76, "asymmetry": 0.12, "isotope": "2H", "quadrupole_coupling_size_MHz": 0.26, "highest_NQR_line_MHz": 0.203}, "H7": {"Vzz_1e21_V_per_m2": 2.88, "asymmetry": 0.06, "isotope": "2H", "quadrupole_coupling_size_MHz": 0.199, "highest_NQR_line_MHz": 0.152}, "H8": {"Vzz_1e21_V_per_m2": 3.92, "asymmetry": 0.12, "isotope": "2H", "quadrupole_coupling_size_MHz": 0.271, "highest_NQR_line_MHz": 0.211}, "H9": {"Vzz_1e21_V_per_m2": 2.79, "asymmetry": 0.05, "isotope": "2H", "quadrupole_coupling_size_MHz": 0.193, "highest_NQR_line_MHz": 0.147}, "H10": {"Vzz_1e21_V_per_m2": 2.77, "asymmetry": 0.05, "isotope": "2H", "quadrupole_coupling_size_MHz": 0.192, "highest_NQR_line_MHz": 0.146}, "H11": {"Vzz_1e21_V_per_m2": 2.78, "asymmetry": 0.05, "isotope": "2H", "quadrupole_coupling_size_MHz": 0.192, "highest_NQR_line_MHz": 0.146}, "O": {"Vzz_1e21_V_per_m2": -15.0, "asymmetry": 0.76, "isotope": "17O", "quadrupole_coupling_size_MHz": 9.26, "highest_NQR_line_MHz": 2.55}, "N1": {"Vzz_1e21_V_per_m2": -4.53, "asymmetry": 0.48, "isotope": "14N", "quadrupole_coupling_size_MHz": 2.24, "highest_NQR_line_MHz": 1.95}, "N2": {"Vzz_1e21_V_per_m2": -6.84, "asymmetry": 0.46, "isotope": "14N", "quadrupole_coupling_size_MHz": 3.38, "highest_NQR_line_MHz": 2.92}, "Br": {"Vzz_1e21_V_per_m2": -1.95, "asymmetry": 0.91, "Vzz_axis": "at 88° to the line to its nearest atom, an H", "isotope": "79Br", "quadrupole_coupling_size_MHz": 14.5, "highest_NQR_line_MHz": 8.2}}}, "structure": {"cell": {"a": 6.849, "b": 7.972, "c": 8.335, "alpha": 106.16, "beta": 110.39, "gamma": 96.93}, "sites": [["C", "2i", 0.192, 0.2851, 0.5073], ["C", "2i", 0.2073, 0.4789, 0.3364], ["C", "2i", 0.2676, 0.4275, 0.6662], ["C", "2i", 0.2816, 0.631, 0.4986], ["C", "2i", 0.3107, 0.6018, 0.6594], ["C", "2i", 0.3198, 0.8143, 0.487], ["H", "2i", 0.1013, 0.2022, 0.232], ["H", "2i", 0.143, 0.3785, 0.0668], ["H", "2i", 0.1471, 0.146, 0.4954], ["H", "2i", 0.1735, 0.8344, 0.3933], ["H", "2i", 0.2266, 0.6115, 0.1619], ["H", "2i", 0.4786, 0.8193, 0.0973], ["H", "2i", 0.2881, 0.4047, 0.7925], ["H", "2i", 0.2686, 0.8819, 0.0517], ["H", "2i", 0.3666, 0.717, 0.7839], ["H", "2i", 0.3715, 0.9165, 0.6212], ["H", "2i", 0.4405, 0.8335, 0.4319], ["O", "2i", 0.3318, 0.7884, 0.0879], ["N", "2i", 0.1647, 0.3132, 0.3484], ["N", "2i", 0.1725, 0.4923, 0.1737], ["Br", "2i", 0.1752, 0.0953, 0.892]], "relaxed_in": "r²SCAN+rVV10", "starting_structure": "a measured one from the Crystallography Open Database"}, "ground_state": {"method": "r²SCAN+rVV10", "program": "dft", "energy_above_hull_meV_per_atom": 113, "magnetic_order": "none"}, "notes_on_the_results": {"notes": ["By Löwdin's projections, Br's p orbital along the axis of Vzz holds 1.92 electrons, and the two across it 1.88 each on average. These counts move charge from anions to cations, so they compare only between sites with like neighbours, and to about 0.03 electron. In our tests an imbalance of under 0.2 electron followed the gradient poorly.", "Where the asymmetry is near 1, Vzz's sign and axis say little."]}, "run_times": {"this_property": ["r²SCAN+rVV10 single point with electric field gradients (42 atoms, 96 k-points): 12 s on 16 vCPUs (AMD EPYC).", "r²SCAN+rVV10 single point (42 atoms, 96 k-points): 13 s on 16 vCPUs (AMD EPYC).", "Together these used 6.7 vCPU-minutes."]}}